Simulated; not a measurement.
{"formula": "Sc4Mg3Ag", "space_group": "P4/mmm", "property": "magnetic moments under pressure", "method": {"name": "r²SCAN, from cells of slightly less and more volume with the shape and atoms relaxed, at 0 K", "program": "dft", "known_error": "In our tests of r²SCAN on three strongly magnetic metals, the net moment's fall with pressure was within 12% of the measured one in two of them, but three times too small in YFe₂, and in 29 crystals whose d ln m/d ln V was 1 or more, another meta-GGA found no magnetic order in half, and typically differed by a factor of two in the rest."}, "caution": "The crystal's structure or ground state is in some doubt; see the notes after the results.", "values": {"log_moment_slope_with_log_volume": 2.22, "hydrostatic_bulk_modulus_GPa": 57.4}, "structure": {"cell": {"a": 3.531, "c": 14.33}, "sites": [["Sc", "2g", 0, 0, 0.1301], ["Sc", "2g", 0, 0, 0.3866], ["Mg", "1c", 0.5, 0.5, 0], ["Mg", "2h", 0.5, 0.5, 0.2562], ["Ag", "1d", 0.5, 0.5, 0.5]], "relaxed_in": "r²SCAN", "starting_structure": "a calculated one from the Alexandria database"}, "ground_state": {"method": "r²SCAN", "program": "dft", "energy_above_hull_meV_per_atom": 5, "magnetic_order": "antiferromagnetic", "kind_of_order_is_decided_in_this_method": false}, "notes_on_the_results": {"notes": ["With 2% less and more volume (steps of 0.02 in ln V), and the shape and atoms relaxed, in the same magnetic order, the pressure changes by +1.19 and −1.10 GPa, which is a bulk modulus of 57.4 GPa. Each 1% of volume changes a by 0.25% and c by 0.49%.", "The integral of the spin density's size, which is 0.09 μB per atom, changes by −4.47% when squeezed and by +4.42% when stretched, so d ln m/d ln V is 2.22.", "The remaining notes are on the crystal's structure and ground state.", "The magnetic order is undecided, since the lowest states are too close to rank with confidence. DFT often gives a metal weak moments that the real one lacks, so this one's may not be real."]}, "run_times": {"this_property": ["r²SCAN relaxation in a fixed cell, 7 runs (8 atoms, 484 k-points, spin-polarised): from 13 s (1 step) to 46 s (4 steps) on 16 vCPUs (AMD EPYC), summing to 3.4 min."]}}